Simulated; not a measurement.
{"step": "Al(CH3)2Br* → Al(CH3)Br* + CH3*", "face": "Al₃Sc(111)", "about": "Part of a network of reactions for the thermal atomic layer deposition of Al3Sc on itself. The slab was cut from the crystal at rev-vdW-DF2's lattice (a = 4.094 Å), and is 7.3 Å thick, with its lowest 50% of atoms held and Al and Sc outermost. In rev-vdW-DF2 it had the lowest surface energy of 9 endings of 5 low-index faces that aren't polar, each in its smallest cell, at chemical potentials midway between those of the film's equilibria with its two neighbouring solids. In rev-vdW-DF2's tests of this slab with Cl, CO and an adatom, a finer k-mesh than the energies' moved an energy of adsorption by up to 0.03 eV (2.3%), a wider cell (where the site was the same) by 0.04 eV (2.8%), and more held layers by 0.11 eV (7.6%), where the percentages are of those energies' mean size.", "method": "Plane-wave PAW DFT in our DFT code. rev-vdW-DF2 made the structures and vibrations, from starts that learned potentials proposed, and r²SCAN+rVV10, optB88-vdW and RPBE are single points on those structures. optB88-vdW is close kin to rev-vdW-DF2, so their agreement shows little, and RPBE has no dispersion, so it binds large fragments too weakly. A star marks what is adsorbed. Each fragment is alone in its cell on a clean face, where a film that grows is crowded and rough. Energies are electronic, with no zero-point energy unless they say so. The slab is Al48Sc16, with its lowest 32 atoms held, in a cell of 1.16 nm² by 25 Å, with a dipole correction. Its k-mesh is 2×2 shifted for structures and 3×3 shifted for energies, which are extrapolated from a Gaussian smearing of 0.2 eV. Each energy had a search for lower electronic states. rev-vdW-DF2's also tested for a magnet, and the other methods have spin only where it found one. Wavenumbers are with the slab held still, so by the reduced mass the stretch of a bond to one of its atoms is too low, by up to about half where that atom is much the lighter. Reactants and products are each at their lowest found, and apart, from runs that aren't among those timed here. Free molecules and solids were relaxed in rev-vdW-DF2 too, in cells and meshes of their own, and each method has one cutoff for them and the slab. Atoms count as bonded within 1.22 times the sum of their covalent radii plus 0.1 Å, and hollows of different stacking aren't told apart.", "search": "The learned potential PET-MAD began 18 scans and 40 guesses with the bonds half made, and refined the lowest, which it also tried at 24 other places. Another learned potential climbed from 32 copies of the lowest tops. DFT tried 3 of the lowest paths, and a lower one may exist. Moves between sites and conformers are taken to be faster than the step. One calculator jumped between all these structures, which is the likely cause of any warning on its trajectory's energy.", "known_errors": ["Against 15 barriers of small molecules on Ru, Rh, Ir and NiAl, derived from measurements (three are those of functionals that match molecular beams, one of them RPBE), the mean absolute error was 0.41 eV (46% of the mean size) in rev-vdW-DF2, 0.50 (55%) in r²SCAN+rVV10, 0.35 (39%) in optB88-vdW and 0.16 (18%) in RPBE. On average rev-vdW-DF2 put the 7 from the gas 0.56 eV (77%) too low, the 5 splittings on the surface 0.29 eV (31%) too low and the 3 recombinations 0.28 eV (22%) too high. In rev-vdW-DF2, 29 differences between them of over 0.2 eV (0.87 on average) were 58% off, and 86% had the right sign. So rev-vdW-DF2 missed our pass mark (0.2 eV and 25%, with differences under 50% off and 85% right in sign). RPBE met it. Trends between faces are barely tested. No measured case had a halogen, a precursor or a large ligand, or was on Mo or a silicide.", "In all 26 whole reactions that were checked against tabulated enthalpies (of metal halides, carbonyls and RuO₄), all four methods put the way from the gaseous precursor to the film too far uphill, by a mean 1.6 to 1.9 eV a molecule (47% to 57% of the mean size). Their spread doesn't show this error, and how it's shared among the steps is unknown.", "A random 162 steps were searched again on PET-MAD alone, about three times as hard and from another seed. In rev-vdW-DF2 its top was over 0.1 eV lower (about 14% of a typical barrier) in 24, and that much higher in 11. Only 10 of the lower ones were converged saddles that lead to the products, and those were at most 0.5 eV lower.", "As a test of the program alone, VASP made r²SCAN+rVV10 single points on the same structures for 1099 steps of smaller fragments without spin. Its barriers differed from our DFT code's by a mean 0.004 eV (0.6% of their mean size), and by at most 0.03."], "outcome": "The top is a saddle that was converged on DFT's forces, with a negative curvature along its mode. DFT relaxations from its two sides gave the structures before and after it. Those could stop at 0.05 eV/Å, so either may be a shelf and no true minimum.", "top_above_the_reactants_eV": {"rev-vdW-DF2": 0.44, "r²SCAN+rVV10": 0.39, "optB88-vdW": 0.49, "RPBE": 0.56, "range": "0.17 eV, 36% of their mean size (0.10 eV without RPBE)"}, "top_above_the_free_molecule_eV": {"rev-vdW-DF2": -1.03, "r²SCAN+rVV10": -1.15, "optB88-vdW": -1.03, "RPBE": -0.04, "range": "1.11 eV, 137% of their mean size (0.12 eV without RPBE)", "signs": "agree"}, "reaction_energy_eV": {"rev-vdW-DF2": -0.15, "r²SCAN+rVV10": -0.22, "optB88-vdW": -0.09, "RPBE": -0.08, "range": "0.14 eV, 104% of their mean size (0.13 eV without RPBE)", "signs": "agree"}, "rates": {"about": "By transition-state theory, at kT/h over the highest in free energy of the top and the two sides, with no tunnelling, diffusion or count of equivalent paths. Where two fragments meet, a constant is per site, and is to be multiplied by both coverages. The adsorbate's atoms vibrate harmonically on a rigid slab, with imaginary modes and those under 50 cm⁻¹ raised to that, which understates the entropy of what is loosely bound.", "°C": [200, 300, 400], "forward": {"rev-vdW-DF2_zero_point_change_to_the_top_eV": -0.03, "rev-vdW-DF2_prefactor_over_the_top_at_300_°C_per_s": "1.3e+12", "log10_rate_constant_per_s": {"rev-vdW-DF2": [7.7, 8.5, 9.1], "r²SCAN+rVV10": [8.3, 9.0, 9.4], "optB88-vdW": [7.2, 8.1, 8.7], "RPBE": [6.4, 7.4, 8.2], "range": [1.9, 1.6, 1.2], "range_without_RPBE": [1.1, 0.9, 0.7]}}, "backward": {"rev-vdW-DF2_zero_point_change_to_the_top_eV": -0.02, "rev-vdW-DF2_prefactor_over_the_top_at_300_°C_per_s": "2.2e+12", "log10_rate_constant_per_s": {"rev-vdW-DF2": [6.3, 7.3, 8.1], "r²SCAN+rVV10": [6.1, 7.2, 8.0], "optB88-vdW": [6.3, 7.4, 8.1], "RPBE": [5.8, 6.9, 7.7], "range": [0.5, 0.5, 0.4], "range_without_RPBE": [0.2, 0.2, 0.1]}}, "from_the_gas": {"about": "Of an ideal gas that is trapped at every collision, and then either leaves or takes this step, on 15 sites a nm².", "collisions_per_site_and_s_at_10_Pa": [6900.0, 6300.0, 5800.0], "log10_chance_per_collision": {"rev-vdW-DF2": [0.0, 0.0, 0.0], "r²SCAN+rVV10": [0.0, 0.0, 0.0], "optB88-vdW": [0.0, 0.0, 0.0], "RPBE": [-5.3, -5.3, -5.2], "range": [5.3, 5.3, 5.2], "range_without_RPBE": [0.0, 0.0, 0.0]}}}, "in_rev-vdW-DF2": {"apart": {"Al(CH3)2Br*": "Al to 2 Al and 1 Sc; Br to 1 Sc", "Al(CH3)Br*": "Al to 2 Al and 1 Sc; Br to 1 Sc", "CH3*": "C to 1 Al and 1 Sc; H to 1 Sc"}, "along_the_path": {"before": {"eV_against_the_top_on_the_structures_mesh": -0.45, "parting_Al1–C7_Å": 1.98, "bonded": "Al to 2 Al and 1 Sc; Br to 1 Sc"}, "top": {"eV_against_the_top_on_the_structures_mesh": 0.0, "parting_Al1–C7_Å": 2.37, "bonded": "Al to 2 Al and 1 Sc; Br to 1 Sc; C to 1 Al"}, "after": {"eV_against_the_top_on_the_structures_mesh": -0.59, "parting_Al1–C7_Å": 4.54, "bonded": "Al to 2 Al and 1 Sc; Br to 1 Sc; C to 1 Al and 1 Sc; H to 1 Sc"}}, "at_the_top": {"bonds_to_the_slab_Å": {"Al1–Al(s)": [2.62, 2.76], "Al1–Sc(s)": [3.09], "Br2–Sc(s)": [2.81], "C7–Al(s)": [2.22]}, "own_bonds_Å": {"Al1–Br2": 2.42, "Al1–C3": 1.97, "Al1–C7": 2.37}, "bader_charge_e": -1.02, "bader_charges_e": {"Al1": 1.27, "Br2": -0.78, "C3": -0.71, "C7": -0.79}, "work_function_eV": {"clean": 4.43, "with_it": 4.29}, "d_band_centre_of_the_bonded_atoms_when_clean_eV": 1.95, "largest_move_of_a_slab_atom_Å": 0.16, "wavenumbers_cm-1": "148i 40 52 88 90 117 131 156 166 184 223 284 331 596 602 619 659 666 1172 1220 1347 1391 1396 1406 2795 2847 2923 2981 3003 3005", "structure_Å": "Al1 0.00 0.00 2.14; Br2 0.64 2.26 2.75; C3 -0.92 -0.81 3.68; H4 -1.03 -1.90 3.54; H5 -0.40 -0.62 4.63; H6 -1.94 -0.38 3.75; C7 2.10 -1.10 2.10; H8 2.62 -2.08 2.00; H9 1.45 -1.37 2.96; H10 2.85 -0.39 2.49; Sc(s) 0.28 2.17 -0.04; Al(s) -1.23 -0.34 -0.14; Al(s) 1.77 -0.32 0.05"}}, "notes": ["No barrier was sought between the gas and its adsorbed state."], "run_times": ["a search for a fragment's poses with the learned potential PET-MAD (74 atoms): 504 s on 16 vCPUs (AMD EPYC).", "a search for a step's saddles with the learned potential PET-MAD (74 atoms): 744 s on 16 vCPUs (AMD EPYC).", "rev-vdW-DF2 search for a saddle and its ends in our DFT code, with the learned potential PET-MAD choosing the steps, 2 runs (74 atoms): 444 to 797 s each on 16 vCPUs (AMD EPYC).", "rev-vdW-DF2 relaxation of a slab in our DFT code (64 atoms): 17 s on 16 vCPUs (AMD EPYC).", "rev-vdW-DF2 single point on a slab in our DFT code, with a search for lower electronic states, 3 runs (64 to 74 atoms): 14 to 190 s each on 16 vCPUs (AMD EPYC).", "r²SCAN+rVV10 single point on a slab in our DFT code, with a search for lower electronic states, 2 runs (64 to 74 atoms): 59 to 133 s each on 16 vCPUs (AMD EPYC).", "optB88-vdW single point on a slab in our DFT code, with a search for lower electronic states, 2 runs (64 to 74 atoms): 23 to 35 s each on 16 vCPUs (AMD EPYC).", "RPBE single point on a slab in our DFT code, with a search for lower electronic states, 2 runs (64 to 74 atoms): 12 to 34 s each on 16 vCPUs (AMD EPYC).", "searches for saddles and their ends with a learned potential, and not DFT (74 atoms): 24 s on one shared H100.", "rev-vdW-DF2 force constants of an adsorbate by finite differences in our DFT code, 2 runs (74 atoms): 341 to 382 s each on 16 vCPUs (AMD EPYC)."]}